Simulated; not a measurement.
{"formula": "Cs2NaTlAs2", "space_group": "Ibam", "property": "Bader charges", "method": {"name": "r²SCAN+rVV10, with Bader's analysis of the density", "program": "our DFT code", "known_error": "In our tests on over 100 crystals, our DFT code's and VASP's mean charges of an element differed by 0.01 e in the median, and by about 0.3 e at most, in perchlorates, where our DFT code's match a calculation with all the electrons."}, "notes": ["A Bader charge is not an oxidation state: in a salt it's usually smaller, and in an alloy it also counts how the atoms share the space.", "Our own script averages the atoms' charges, and gives any maximum of the density on a bond between two like atoms of a non-metal or metalloid to those atoms.", "The values leave out spin–orbit coupling.", "The remaining notes are on the crystal's structure and ground state.", "Without spin–orbit coupling, a narrow gap in r²SCAN+rVV10 of a compound of Sb, Te, Hg or Tl can be too wide as well as too narrow."], "values": {"mean_charges_e": {"Cs": 0.69, "Na": 0.8, "Tl": 0.26, "As": -1.23}, "mean_basin_volumes_Å3": {"Cs": 40.7, "Na": 10.3, "Tl": 26.2, "As": 41.6}}, "structure": {"cell": {"a": 6.972, "b": 16.516, "c": 6.986}, "sites": [["Cs", "8j", 0.2372, 0.1743, 0], ["Na", "4a", 0, 0, 0.25], ["Tl", "4b", 0.5, 0, 0.25], ["As", "8j", 0.2233, 0.4066, 0]], "relaxed_in": "r²SCAN+rVV10", "starting_structure": "a calculated one from the Open Quantum Materials Database"}, "ground_state": {"method": "r²SCAN+rVV10", "program": "our DFT code", "energy_above_hull_meV_per_atom": 0, "magnetic_order": "none"}, "run_times": {"this_property": ["Our DFT code, r²SCAN+rVV10 single point with Bader charges (12 atoms, 120 k-points): 47 s on 4 vCPUs (Intel Xeon)."]}}